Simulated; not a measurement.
{"formula": "ErCu4Au", "space_group": "F-43m", "property": "Bader charges", "method": {"name": "r²SCAN, with Bader's analysis of the density", "program": "our DFT code", "known_error": "In our tests on ten compounds of lanthanides with 4f in the core, our DFT code's charge on the lanthanide was 0.03 to 0.08 e higher than VASP's, and no other element's differed by more."}, "notes": ["A Bader charge is not an oxidation state: in a salt it's usually smaller, and in an alloy it also counts how the atoms share the space.", "Our own script averages the atoms' charges, and gives any maximum of the density on a bond between two like atoms of a non-metal or metalloid to those atoms.", "Electrons between the atoms, as in an electride, count as an atom's unless the density has a maximum there.", "The values leave out spin–orbit coupling.", "The remaining notes are on the crystal's structure and ground state.", "Er is calculated as trivalent, with its 4f electrons held in the core, so their moment and levels are left out. Its PAW file is pslibrary's, regenerated with an added f projector that was set by agreement with VASP.", "The ground state's values with spin–orbit coupling are our DFT code's without it, plus the changes that VASP finds in r²SCAN, since our DFT code can't add it with our PAW files that hold 4f electrons in the core."], "structure": {"cell": {"a": 7.022}, "sites": [["Er", "4a", 0, 0, 0], ["Cu", "16e", 0.6243, 0.6243, 0.6243], ["Au", "4c", 0.25, 0.25, 0.25]], "relaxed_in": "r²SCAN", "starting_structure": "a calculated one from the Materials Project"}, "values": {"mean_charges_e": {"Er": 1.63, "Cu": -0.19, "Au": -0.86}, "mean_basin_volumes_Å3": {"Er": 14.1, "Cu": 12.8, "Au": 21.3}}, "ground_state": {"method": "r²SCAN", "program": "our DFT code", "energy_above_hull_meV_per_atom": 0, "magnetic_order_without_4f_moments": "none"}, "run_times": {"this_property": ["Our DFT code, r²SCAN single point with Bader charges (6 atoms, 1,024 k-points): 16 s on 4 vCPUs (AMD EPYC)."]}}